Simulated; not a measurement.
{"subject": "Diffusion of Ga along the (11-22)[1-100] symmetric tilt boundary of Ru (hcp)", "series": ["Solutes and the host's own atoms diffusing along the (11-22)[1-100] symmetric tilt boundary of Ru (hcp), in which the moving element changes", "Diffusion of Ga along grain boundaries of Ru (hcp), in which the boundary changes", "Diffusion of Ga along the (11-22)[1-100] symmetric tilt boundary of metals, in which the host changes"], "method": "Plane-wave PAW r²SCAN in our DFT code, at a cutoff of 450 eV, with no spin–orbit coupling, zero-point energy, tunnelling or entropy. The periodic cell has 176 sites and one defect, 10.1 Å from its images. Its size is fixed, as are the atoms at its second boundary, 12.7 Å away. The perfect crystal's cell has 96 sites, and meshes that are about as dense. A learned potential proposed the defect's forms and the hops between them, some of several atoms at once, within about 4.5 Å of the boundary. An optimiser of ours then relaxed on r²SCAN's forces the forms that might be lowest, and the forms and saddles of the lowest routes, aiming at 0.03 eV/Å, on 4 k-points and with a Gaussian smearing of 0.25 eV. Those runs had no spin. It passed by those of the host's hops that the potential, corrected by the case's DFT results, put about 0.3 eV or more under their route's top. Hops in which atoms pass from site to site in a ring round the cell were left out. Each relaxed hop was traced from end to end, in steps that move no atom by more than about 1 Å, so a short one may have no points but its ends and its top. No frequencies were calculated. Each energy is a single point on 25 k-points, with a search for lower electronic states, extrapolated from a smearing of 0.15 eV. There the program solves a few k-points and interpolates to the rest, and the search's trials take a coarser mesh. The other methods are such single points on r²SCAN's deciding structures, on 25 k-points, scaled to their own volume of Ru: PBEsol (360 eV, lengths × 0.9954) and RPBE (360 eV, lengths × 1.0116). Lengths, charges and moments are r²SCAN's. A route is a chain of hops that carries Ga on without end, at least partly along the named direction, and its migration barrier is its highest point over that defect's lowest form. A guest and its vacancy or extra atom travel together, within about half the cell's width, so routes on which they part are left out. Each activation energy counts from the lowest state in its own cell, so where the boundary binds the mover it can have a higher one than the crystal and still carry more. An activation energy adds the cost of forming that defect from the lowest state of Ga in the same cell, with the host's atoms taken from or given to the perfect crystal.", "known_errors": "In random cases without a gap, a second search, twice as hard and on another potential, changed the easiest direction's value by 0.03 eV on average (2% of the mean value), and by over 0.1 eV in 4 of 32, and the other direction's by 0.02 eV on average (1% of the mean value), and by over 0.1 eV in 3 of 32. In tests, mostly of metals' grain boundaries, a new search in a cell of about twice the area changed the easiest direction's value by 0.15 eV on average (8% of the mean value), and by over 0.1 eV in 7 of 12, and the other direction's by 0.13 eV on average (6% of the mean value), and by over 0.1 eV in 3 of 11. One ordered boundary or interface at 0 K isn't a real one, which is more disordered and has many routes.", "lab_check": "This sort missed its lab check, of activation energies in metals. Differences between guests in one metal were off by 0.41 eV, or 148% of their measured size. Differences between metals' self-diffusion were off by 0.50 eV, or 54% of their measured size. Most guests' measurements are of the triple product, which includes segregation, and were compared with the route's top over the guest in the perfect crystal. The median of three of our higher-energy boundaries stood for a polycrystal. Each was taken in its easiest direction, though a real polycrystal needs the harder ones too.", "clean_boundary": {"method": "r²SCAN", "crystal": "hcp", "disorientation_deg": 64.8, "energy_J_m2": 0.768, "excess_volume_A": 0.13, "work_of_separation_J_m2": 6.07, "roomiest_hole_radius_A": 2.03, "roomiest_hole_radius_in_the_bulk_A": 1.89, "repeat_in_coincidence_cells": 1, "found_by": "A search of 2,347 trials on interatomic potentials, ranked by the learned PET-MAD, varied the grains' slide, the boundary's number of atoms and its repeat, at the crystal's composition. r²SCAN relaxed the lowest candidates, and this is the lowest of those that ended soundly, or the simplest that ties with it."}, "in_the_perfect_crystal": [{"defect": "Ga on a site", "searched": {"PET-MAD": {"starts": 5, "forms": 1}, "r²SCAN": {"forms": 1}}, "forms": [{"form": "A", "Ga": {"neighbours_A": {"Ru": [2.67, 2.67, 2.67, 2.67, 2.67, 2.67, 2.73, 2.73, 2.73, 2.73, 2.73, 2.73]}, "next_atom_beyond_those_A": 3.78, "Voronoi_volume_A3": 13.9, "from_the_nearest_Ru_site_A": 0.0, "Bader_charge_e": 0.44}, "over_the_lowest_form_eV": {"r²SCAN": 0.0}}], "lowest_form_over_the_lowest_state_of_Ga_here_eV": {"r²SCAN": 0.0, "PBEsol": 0.0, "RPBE": 0.0}}, {"defect": "Ga in place of Ru, with one Ru vacancy", "searched": {"PET-MAD": {"starts": 40, "forms": 10, "paths": 31}, "r²SCAN": {"forms": 4, "paths": 2, "further_tops_looked_at": 3}}, "forms": [{"form": "A", "Ga": {"neighbours_A": {"Ru": [2.63, 2.63, 2.66, 2.67, 2.7, 2.71, 2.72, 2.73, 2.73, 2.77, 2.77]}, "next_atom_beyond_those_A": 3.73, "Voronoi_volume_A3": 15.1, "from_the_nearest_Ru_site_A": 0.08, "Bader_charge_e": 0.41}, "emptiest_Ru_site_before_it_was_emptied": {"neighbours_A": {"Ru": [2.64, 2.64, 2.64, 2.64, 2.64, 2.64, 2.7, 2.7, 2.7, 2.7, 2.7, 2.7]}, "next_atom_beyond_those_A": 3.78, "Voronoi_volume_A3": 13.5}, "nearest_atom_to_that_site_now_A": 2.56, "Ga_to_that_A": 2.56, "over_the_lowest_form_eV": {"r²SCAN": 0.0}}, {"form": "B", "Ga": {"neighbours_A": {"Ru": [2.64, 2.65, 2.66, 2.66, 2.68, 2.69, 2.69, 2.72, 2.74, 2.76, 2.81]}, "next_atom_beyond_those_A": 3.73, "Voronoi_volume_A3": 15.0, "from_the_nearest_Ru_site_A": 0.06, "Bader_charge_e": 0.39}, "emptiest_Ru_site_before_it_was_emptied": {"neighbours_A": {"Ru": [2.64, 2.64, 2.64, 2.64, 2.64, 2.64, 2.7, 2.7, 2.7, 2.7, 2.7, 2.7]}, "next_atom_beyond_those_A": 3.78, "Voronoi_volume_A3": 13.5}, "nearest_atom_to_that_site_now_A": 2.61, "Ga_to_that_A": 2.65, "over_the_lowest_form_eV": {"r²SCAN": 0.08}}], "lowest_form_over_the_lowest_state_of_Ga_here_eV": {"r²SCAN": 2.5, "PBEsol": 2.69, "RPBE": 2.34}, "main_hops": [{"hop": 1, "between_forms": ["A", "A"], "atoms_that_move_A": [["Ga", 2.48]], "Ga_at_the_top": {"neighbours_A": {"Ru": [2.43, 2.43, 2.43, 2.43]}, "next_atom_beyond_those_A": 2.99, "Voronoi_volume_A3": 17.3, "Bader_charge_e": 0.51}, "top_over_its_two_ends_eV": {"r²SCAN": [0.76, 0.76]}, "top_over_the_lowest_form_eV": {"r²SCAN": 0.76}}, {"hop": 2, "between_forms": ["A", "B"], "atoms_that_move_A": [["Ru", 2.64]], "Ru_at_the_top": {"neighbours_A": {"Ru": [2.43, 2.45, 2.47], "Ga": [2.49]}, "next_atom_beyond_those_A": 2.93, "Voronoi_volume_A3": 17.3, "Bader_charge_e": -0.02}, "top_over_its_two_ends_eV": {"r²SCAN": [2.16, 2.09]}, "top_over_the_lowest_form_eV": {"r²SCAN": 2.16}}], "lowest_route_in_any_direction": {"hops_in_a_repeat": 6, "repeat_A": 4.26, "highest_hop": 2, "migration_barrier_eV": {"r²SCAN": 2.16, "PBEsol": 2.24, "RPBE": 2.02}}}, {"defect": "Ga as an interstitial, or on a site beside an interstitial Ru atom", "not_calculated": "The learned potential put this defect's forms, and any routes that it found, over 1 eV above another's."}], "at_the_boundary": [{"defect": "Ga on a site", "searched": {"PET-MAD": {"starts": 20, "forms": 4}, "r²SCAN": {"forms": 4}}, "forms": [{"form": "A", "Ga": {"height_A": 0.0, "neighbours_A": {"Ru": [2.63, 2.72, 2.72, 2.73, 2.73, 2.73, 2.73, 2.73, 2.73, 2.74, 2.79, 2.8]}, "next_atom_beyond_those_A": 3.75, "Voronoi_volume_A3": 14.6, "from_the_nearest_Ru_site_A": 0.08, "Bader_charge_e": 0.42}, "over_the_lowest_form_eV": {"r²SCAN": 0.0}}, {"form": "B", "Ga": {"height_A": 1.27, "neighbours_A": {"Ru": [2.54, 2.63, 2.64, 2.66, 2.68, 2.69, 2.69, 2.7, 2.7, 2.74, 2.79]}, "next_atom_beyond_those_A": 3.66, "Voronoi_volume_A3": 14.2, "from_the_nearest_Ru_site_A": 0.02, "Bader_charge_e": 0.41}, "over_the_lowest_form_eV": {"r²SCAN": 0.08}}], "lowest_form_over_the_lowest_state_of_Ga_here_eV": {"r²SCAN": 0.0, "PBEsol": 0.0, "RPBE": 0.0}}, {"defect": "Ga in place of Ru, with one Ru vacancy", "searched": {"PET-MAD": {"starts": 164, "forms": 134, "paths": 417}, "r²SCAN": {"forms": 18, "paths": 11, "further_tops_looked_at": 17}}, "forms": [{"form": "A", "Ga": {"height_A": 1.26, "neighbours_A": {"Ru": [2.51, 2.59, 2.62, 2.66, 2.68, 2.68, 2.71, 2.76, 2.83, 2.87]}, "next_atom_beyond_those_A": 3.45, "Voronoi_volume_A3": 15.7, "from_the_nearest_Ru_site_A": 0.16, "Bader_charge_e": 0.42}, "emptiest_Ru_site_before_it_was_emptied": {"height_A": 1.25, "neighbours_A": {"Ru": [2.5, 2.61, 2.63, 2.65, 2.65, 2.67, 2.67, 2.67, 2.68, 2.75, 2.76]}, "next_atom_beyond_those_A": 3.64, "Voronoi_volume_A3": 13.8}, "nearest_atom_to_that_site_now_A": 2.38, "Ga_to_that_A": 2.49, "over_the_lowest_form_eV": {"r²SCAN": 0.0}}, {"form": "B", "Ga": {"height_A": 1.27, "neighbours_A": {"Ru": [2.51, 2.57, 2.59, 2.68, 2.7, 2.75, 2.76, 2.77, 2.78, 2.8]}, "next_atom_beyond_those_A": 3.47, "Voronoi_volume_A3": 15.7, "from_the_nearest_Ru_site_A": 0.14, "Bader_charge_e": 0.42}, "emptiest_Ru_site_before_it_was_emptied": {"height_A": 1.25, "neighbours_A": {"Ru": [2.5, 2.61, 2.63, 2.65, 2.65, 2.67, 2.67, 2.67, 2.68, 2.75, 2.76]}, "next_atom_beyond_those_A": 3.64, "Voronoi_volume_A3": 13.8}, "nearest_atom_to_that_site_now_A": 2.38, "Ga_to_that_A": 2.51, "over_the_lowest_form_eV": {"r²SCAN": 0.01}}, {"form": "C", "Ga": {"height_A": 0.03, "neighbours_A": {"Ru": [2.66, 2.67, 2.68, 2.69, 2.69, 2.71, 2.72, 2.76, 2.76, 2.8, 2.82]}, "next_atom_beyond_those_A": 3.77, "Voronoi_volume_A3": 15.4, "from_the_nearest_Ru_site_A": 0.05, "Bader_charge_e": 0.38}, "emptiest_Ru_site_before_it_was_emptied": {"height_A": 1.25, "neighbours_A": {"Ru": [2.5, 2.61, 2.63, 2.65, 2.65, 2.67, 2.67, 2.67, 2.68, 2.75, 2.76]}, "next_atom_beyond_those_A": 3.64, "Voronoi_volume_A3": 13.8}, "nearest_atom_to_that_site_now_A": 2.4, "Ga_to_that_A": 2.65, "over_the_lowest_form_eV": {"r²SCAN": 0.05}}, {"form": "D", "Ga": {"height_A": 1.03, "neighbours_A": {"Ru": [2.62, 2.62, 2.65, 2.66, 2.7, 2.71, 2.77, 2.78, 2.81, 2.88]}, "next_atom_beyond_those_A": 3.47, "Voronoi_volume_A3": 16.5, "from_the_nearest_Ru_site_A": 0.22, "Bader_charge_e": 0.42}, "emptiest_Ru_site_before_it_was_emptied": {"height_A": 1.25, "neighbours_A": {"Ru": [2.5, 2.61, 2.63, 2.65, 2.65, 2.67, 2.67, 2.67, 2.68, 2.75, 2.76]}, "next_atom_beyond_those_A": 3.64, "Voronoi_volume_A3": 13.8}, "nearest_atom_to_that_site_now_A": 2.28, "Ga_to_that_A": 2.28, "over_the_lowest_form_eV": {"r²SCAN": 0.08}}, {"form": "E", "Ga": {"height_A": 0.03, "neighbours_A": {"Ru": [2.61, 2.68, 2.72, 2.73, 2.73, 2.74, 2.74, 2.76, 2.76, 2.76, 2.78]}, "next_atom_beyond_those_A": 3.74, "Voronoi_volume_A3": 15.5, "from_the_nearest_Ru_site_A": 0.09, "Bader_charge_e": 0.37}, "emptiest_Ru_site_before_it_was_emptied": {"height_A": 1.25, "neighbours_A": {"Ru": [2.5, 2.61, 2.63, 2.65, 2.65, 2.67, 2.67, 2.67, 2.68, 2.75, 2.76]}, "next_atom_beyond_those_A": 3.64, "Voronoi_volume_A3": 13.8}, "nearest_atom_to_that_site_now_A": 2.39, "Ga_to_that_A": 2.7, "over_the_lowest_form_eV": {"r²SCAN": 0.11}}, {"form": "F", "Ga": {"height_A": 0.0, "neighbours_A": {"Ru": [2.66, 2.67, 2.69, 2.7, 2.7, 2.75, 2.75, 2.76, 2.76, 2.79, 2.8]}, "next_atom_beyond_those_A": 3.81, "Voronoi_volume_A3": 16.0, "from_the_nearest_Ru_site_A": 0.03, "Bader_charge_e": 0.4}, "emptiest_Ru_site_before_it_was_emptied": {"height_A": 0.0, "neighbours_A": {"Ru": [2.65, 2.65, 2.67, 2.67, 2.69, 2.69, 2.73, 2.73, 2.75, 2.75, 2.76, 2.76]}, "next_atom_beyond_those_A": 3.81, "Voronoi_volume_A3": 14.2}, "nearest_atom_to_that_site_now_A": 2.62, "Ga_to_that_A": 2.64, "over_the_lowest_form_eV": {"r²SCAN": 0.18}}, {"form": "G", "Ga": {"height_A": 0.01, "neighbours_A": {"Ru": [2.62, 2.71, 2.72, 2.72, 2.73, 2.73, 2.73, 2.73, 2.73, 2.75, 2.79, 2.8]}, "next_atom_beyond_those_A": 3.74, "Voronoi_volume_A3": 14.6, "from_the_nearest_Ru_site_A": 0.07, "Bader_charge_e": 0.41}, "emptiest_Ru_site_before_it_was_emptied": {"height_A": 1.25, "neighbours_A": {"Ru": [2.5, 2.61, 2.63, 2.65, 2.65, 2.67, 2.67, 2.67, 2.68, 2.75, 2.76]}, "next_atom_beyond_those_A": 3.64, "Voronoi_volume_A3": 13.8}, "nearest_atom_to_that_site_now_A": 2.37, "Ga_to_that_A": 3.88, "over_the_lowest_form_eV": {"r²SCAN": 0.29}}, {"form": "H", "Ga": {"height_A": 1.3, "neighbours_A": {"Ru": [2.51, 2.59, 2.63, 2.65, 2.66, 2.67, 2.68, 2.69, 2.7, 2.78, 2.8]}, "next_atom_beyond_those_A": 3.67, "Voronoi_volume_A3": 13.9, "from_the_nearest_Ru_site_A": 0.06, "Bader_charge_e": 0.4}, "emptiest_Ru_site_before_it_was_emptied": {"height_A": 1.25, "neighbours_A": {"Ru": [2.5, 2.61, 2.63, 2.65, 2.65, 2.67, 2.67, 2.67, 2.68, 2.75, 2.76]}, "next_atom_beyond_those_A": 3.64, "Voronoi_volume_A3": 13.8}, "nearest_atom_to_that_site_now_A": 2.37, "Ga_to_that_A": 3.69, "over_the_lowest_form_eV": {"r²SCAN": 0.41}}, {"form": "I", "Ga": {"height_A": 1.26, "neighbours_A": {"Ru": [2.54, 2.63, 2.65, 2.65, 2.66, 2.67, 2.68, 2.69, 2.74, 2.77]}, "next_atom_beyond_those_A": 3.66, "Voronoi_volume_A3": 15.2, "from_the_nearest_Ru_site_A": 0.06, "Bader_charge_e": 0.38}, "emptiest_Ru_site_before_it_was_emptied": {"height_A": 0.0, "neighbours_A": {"Ru": [2.65, 2.65, 2.67, 2.67, 2.69, 2.69, 2.73, 2.73, 2.75, 2.75, 2.76, 2.76]}, "next_atom_beyond_those_A": 3.81, "Voronoi_volume_A3": 14.2}, "nearest_atom_to_that_site_now_A": 2.59, "Ga_to_that_A": 2.72, "over_the_lowest_form_eV": {"r²SCAN": 0.57}}], "lowest_form_over_the_lowest_state_of_Ga_here_eV": {"r²SCAN": 2.04, "PBEsol": 2.2, "RPBE": 1.9}, "main_hops": [{"hop": 1, "between_forms": ["B", "A"], "atoms_that_move_A": [["Ga", 2.35]], "Ga_at_the_top": {"height_A": 1.05, "neighbours_A": {"Ru": [2.44, 2.47, 2.53, 2.55, 2.69, 2.76, 3.0, 3.03]}, "next_atom_beyond_those_A": 3.2, "Voronoi_volume_A3": 17.0, "Bader_charge_e": 0.46}, "top_over_its_two_ends_eV": {"r²SCAN": [0.19, 0.21]}, "top_over_the_lowest_form_eV": {"r²SCAN": 0.21}}, {"hop": 2, "between_forms": ["E", "I"], "atoms_that_move_A": [["Ga", 2.66]], "Ga_at_the_top": {"height_A": 0.7, "neighbours_A": {"Ru": [2.35, 2.38, 2.56, 2.57, 2.68, 2.87]}, "next_atom_beyond_those_A": 3.22, "Voronoi_volume_A3": 17.4, "Bader_charge_e": 0.46}, "top_over_its_two_ends_eV": {"r²SCAN": [1.13, 0.67]}, "top_over_the_lowest_form_eV": {"r²SCAN": 1.24}}, {"hop": 3, "between_forms": ["D", "H"], "atoms_that_move_A": [["Ru", 2.52]], "Ru_at_the_top": {"height_A": 1.01, "neighbours_A": {"Ru": [2.44, 2.5, 2.55, 2.56, 2.74, 2.85], "Ga": [2.61]}, "next_atom_beyond_those_A": 3.13, "Voronoi_volume_A3": 16.8, "Bader_charge_e": -0.0}, "top_over_its_two_ends_eV": {"r²SCAN": [1.42, 1.1]}, "top_over_the_lowest_form_eV": {"r²SCAN": 1.5}}, {"hop": 4, "between_forms": ["one that isn't listed", "I"], "atoms_that_move_A": [["Ru", 2.57]], "Ru_at_the_top": {"height_A": 0.02, "neighbours_A": {"Ru": [2.47, 2.5, 2.63, 2.65, 2.65, 2.7, 2.78], "Ga": [2.78]}, "next_atom_beyond_those_A": 3.52, "Voronoi_volume_A3": 17.6, "Bader_charge_e": 0.03}, "top_over_the_lowest_form_eV": {"r²SCAN": 1.93}}, {"hop": 5, "between_forms": ["G", "F"], "atoms_that_move_A": [["Ru", 2.75]], "Ru_at_the_top": {"height_A": 0.67, "neighbours_A": {"Ru": [2.35, 2.45, 2.45]}, "next_atom_beyond_those_A": 2.85, "Voronoi_volume_A3": 17.8, "Bader_charge_e": 0.1}, "top_over_its_two_ends_eV": {"r²SCAN": [1.66, 1.77]}, "top_over_the_lowest_form_eV": {"r²SCAN": 1.95}}], "lowest_route_along_[1-100]": {"hops_in_a_repeat": 16, "repeat_A": {"[1-100]": 4.68, "[11-2-3]": 0.0}, "highest_hop": 5, "migration_barrier_eV": {"r²SCAN": 1.95, "PBEsol": 2.07, "RPBE": 1.81}}, "lowest_route_along_[11-2-3]": {"hops_in_a_repeat": 10, "repeat_A": {"[1-100]": 0.0, "[11-2-3]": 5.05}, "highest_hop": 3, "migration_barrier_eV": {"r²SCAN": 1.5, "PBEsol": 1.56, "RPBE": 1.4}}}, {"defect": "Ga as an interstitial, or on a site beside an interstitial Ru atom", "not_calculated": "The learned potential put this defect's forms, and any routes that it found, over 1 eV above another's."}], "result": {"in the perfect crystal": {"carried_in_r²SCAN_by": "Ga in place of Ru, with one Ru vacancy", "activation_energy_eV": {"r²SCAN": 4.66, "PBEsol": 4.93, "RPBE": 4.35}}, "along [1-100]": {"carried_in_r²SCAN_by": "Ga in place of Ru, with one Ru vacancy", "activation_energy_eV": {"r²SCAN": 3.99, "PBEsol": 4.26, "RPBE": 3.71}}, "along [11-2-3]": {"carried_in_r²SCAN_by": "Ga in place of Ru, with one Ru vacancy", "activation_energy_eV": {"r²SCAN": 3.54, "PBEsol": 3.76, "RPBE": 3.3}}, "easiest_top_over_the_lowest_state_in_the_perfect_crystal_eV": {"r²SCAN": 3.19, "PBEsol": 3.4, "RPBE": 2.96}, "easiest_direction_less_the_perfect_crystal_eV": {"r²SCAN": -1.12, "PBEsol": -1.18, "RPBE": -1.06}, "with_the_segregation_energy_counted": {"about": "That difference plus the segregation energy is the change in the activation energy of the flux of Ga, while it's dilute and in equilibrium with the perfect crystal. A strongly bound one soon fills its sites, and then gains less.", "easiest_direction_less_the_perfect_crystal_eV": {"r²SCAN": -1.47, "PBEsol": -1.54, "RPBE": -1.39}, "agreement": "The methods agree on the sign. In r²SCAN, PBEsol and RPBE that flux has a lower activation energy along the boundary. They span 0.15 eV, or 10% of the largest."}, "second_code": "On the same structures and the relaxations' k-points, r²SCAN gives the easiest route a migration barrier of 1.50 eV in our DFT code and 1.52 eV in VASP, 1% apart.", "log10_rates": {"about": "The common logarithm of (kT/h) exp(−E/kT), per second, with that activation energy as E. The prefactor is assumed, and entropies and correlation are left out, so it may be off by a few powers of ten.", "at_100_C": {"easiest direction": {"r²SCAN": -34.9, "PBEsol": -37.9, "RPBE": -31.7, "spread": 6.2}, "perfect crystal": {"r²SCAN": -50.0, "PBEsol": -53.7, "RPBE": -45.9, "spread": 7.8}}, "at_400_C": {"easiest direction": {"r²SCAN": -13.4, "PBEsol": -15.0, "RPBE": -11.6, "spread": 3.4}, "perfect crystal": {"r²SCAN": -21.7, "PBEsol": -23.8, "RPBE": -19.4, "spread": 4.4}}}}, "structures": {"of": "Ga in place of Ru, with one Ru vacancy, at the boundary, relaxed in r²SCAN", "cell_A": [[9.3673, 5.0477, 0.0], [0.0, 10.0955, 0.0], [0.0, 0.0, 25.3809]], "boundary_at_z_A": 12.69, "symbols": "Ru Ru Ru Ru Ru Ru Ru Ru Ru Ru Ru Ru Ru Ru Ru Ru Ru Ru Ru Ru Ru Ru Ru Ru Ru Ru Ru Ru Ru Ru Ru Ru Ru Ru Ru Ru Ru Ru Ru Ru Ru Ru Ru Ru Ru Ru Ru Ru Ru Ru Ru Ru Ru Ru Ru Ru Ru Ru Ru Ru Ru Ru Ru Ru Ru Ru Ru Ru Ru Ru Ru Ru Ru Ru Ru Ru Ru Ru Ru Ru Ru Ru Ru Ru Ru Ru Ru Ru Ru Ru Ru Ru Ru Ru Ru Ru Ru Ru Ru Ru Ru Ru Ru Ru Ru Ru Ru Ru Ru Ru Ru Ru Ru Ru Ru Ru Ru Ru Ru Ru Ru Ru Ru Ru Ru Ru Ru Ru Ru Ru Ru Ru Ru Ru Ru Ru Ru Ru Ru Ru Ru Ru Ru Ru Ru Ru Ru Ru Ru Ru Ru Ru Ru Ru Ru Ru Ru Ru Ru Ru Ru Ru Ru Ru Ru Ru Ru Ru Ru Ru Ru Ru Ru Ru Ga", "lowest_form_A": [[0.76, 2.33, 0.0], [1.58, 4.86, 0.0], [3.11, 3.06, 1.25], [3.92, 0.54, 1.25], [3.11, 3.06, 24.13], [3.92, 0.54, 24.13], [0.76, 7.38, 0.0], [1.58, 9.9, 0.0], [3.11, 8.11, 1.25], [3.92, 5.59, 1.25], [3.11, 8.11, 24.13], [3.92, 5.59, 24.13], [5.45, 7.38, 0.0], [6.26, 9.9, 0.0], [7.79, 8.11, 1.25], [8.6, 5.59, 1.25], [7.79, 8.11, 24.13], [8.6, 5.59, 24.13], [5.45, 12.43, 0.0], [6.26, 14.95, 0.0], [7.79, 13.16, 1.25], [8.6, 10.64, 1.25], [7.79, 13.16, 24.13], [8.6, 10.64, 24.13], [1.58, 1.25, 2.33], [0.76, 3.78, 2.33], [3.9, 1.97, 3.51], [3.12, 4.5, 3.51], [1.56, 2.69, 4.63], [0.78, 0.17, 4.63], [3.9, 3.43, 5.8], [3.12, 0.91, 5.79], [0.78, 1.63, 6.92], [1.56, 4.15, 6.92], [3.12, 2.35, 8.08], [3.9, 4.87, 8.07], [0.78, 3.1, 9.2], [1.54, 0.55, 9.19], [3.91, 1.26, 10.35], [3.1, 3.83, 10.37], [0.76, 4.55, 11.43], [3.93, 2.72, 12.72], [3.14, 0.17, 12.73], [1.59, 1.98, 13.94], [0.77, 4.51, 13.94], [3.12, 3.8, 15.01], [3.93, 1.28, 15.01], [0.78, 3.07, 16.18], [1.56, 0.54, 16.14], [3.12, 2.34, 17.3], [3.91, 4.87, 17.31], [0.79, 1.61, 18.46], [1.57, 4.14, 18.47], [3.91, 3.42, 19.59], [3.13, 0.9, 19.59], [1.56, 2.69, 20.75], [0.78, 0.17, 20.75], [3.91, 1.97, 21.87], [3.12, 4.49, 21.87], [0.76, 3.77, 23.05], [1.58, 1.25, 23.06], [1.58, 6.3, 2.33], [0.76, 8.82, 2.33], [3.9, 7.02, 3.51], [3.12, 9.54, 3.51], [1.56, 7.75, 4.63], [0.78, 5.22, 4.63], [3.9, 8.48, 5.78], [3.12, 5.95, 5.79], [0.78, 6.68, 6.94], [1.56, 9.2, 6.93], [3.12, 7.41, 8.07], [3.9, 9.93, 8.06], [0.76, 8.13, 9.19], [1.57, 5.61, 9.21], [3.91, 6.31, 10.36], [3.11, 8.82, 10.36], [1.52, 7.1, 11.48], [3.93, 7.75, 12.69], [3.11, 5.25, 12.67], [1.58, 7.02, 13.94], [0.81, 9.54, 13.82], [3.12, 8.83, 15.02], [3.93, 6.31, 15.02], [0.78, 8.14, 16.15], [1.57, 5.59, 16.2], [3.13, 7.4, 17.31], [3.91, 9.92, 17.31], [0.78, 6.67, 18.46], [1.57, 9.19, 18.46], [3.91, 8.47, 19.59], [3.12, 5.95, 19.59], [1.56, 7.74, 20.75], [0.78, 5.21, 20.75], [3.91, 7.02, 21.87], [3.12, 9.54, 21.87], [0.76, 8.82, 23.05], [1.58, 6.3, 23.05], [6.26, 6.3, 2.33], [5.44, 8.82, 2.33], [8.59, 7.02, 3.51], [7.8, 9.54, 3.52], [6.24, 7.74, 4.63], [5.46, 5.22, 4.63], [8.59, 8.47, 5.8], [7.8, 5.95, 5.79], [5.46, 6.67, 6.92], [6.24, 9.19, 6.92], [7.8, 7.41, 8.07], [8.58, 9.93, 8.07], [5.43, 8.13, 9.21], [6.26, 5.61, 9.2], [8.58, 6.31, 10.33], [7.8, 8.84, 10.36], [6.26, 7.04, 11.45], [5.45, 9.56, 11.45], [8.64, 7.73, 12.67], [7.79, 5.21, 12.68], [6.28, 7.03, 13.93], [5.45, 9.55, 13.94], [7.8, 8.84, 15.01], [8.62, 6.3, 14.98], [5.47, 8.12, 16.19], [6.26, 5.59, 16.19], [7.82, 7.4, 17.3], [8.6, 9.92, 17.3], [5.47, 6.66, 18.47], [6.25, 9.18, 18.47], [8.6, 8.47, 19.59], [7.81, 5.95, 19.59], [6.25, 7.74, 20.75], [5.47, 5.21, 20.75], [8.59, 7.02, 21.87], [7.8, 9.54, 21.87], [5.45, 8.82, 23.05], [6.26, 6.3, 23.05], [6.26, 11.35, 2.32], [5.45, 13.87, 2.33], [8.59, 12.07, 3.51], [7.8, 14.59, 3.51], [6.24, 12.79, 4.63], [5.47, 10.27, 4.63], [8.58, 13.53, 5.78], [7.8, 11.0, 5.79], [5.46, 11.72, 6.92], [6.24, 14.24, 6.91], [7.8, 12.44, 8.07], [8.59, 14.97, 8.08], [5.48, 13.18, 9.21], [6.23, 10.65, 9.21], [8.6, 11.37, 10.37], [7.8, 13.89, 10.36], [6.25, 12.08, 11.45], [5.45, 14.61, 11.45], [8.61, 12.82, 12.68], [7.79, 10.28, 12.7], [6.27, 12.08, 13.94], [5.47, 14.6, 13.93], [7.79, 13.88, 15.01], [8.61, 11.35, 15.01], [5.47, 13.17, 16.19], [6.26, 10.64, 16.19], [7.82, 12.45, 17.31], [8.6, 14.97, 17.3], [5.47, 11.71, 18.47], [6.25, 14.23, 18.47], [8.59, 13.52, 19.59], [7.81, 11.0, 19.59], [6.25, 12.78, 20.75], [5.47, 10.26, 20.75], [8.59, 12.07, 21.87], [7.81, 14.59, 21.87], [5.45, 13.87, 23.05], [6.26, 11.34, 23.06], [1.52, 1.83, 11.44]], "top_of_the_easiest_route_A": [[0.76, 2.33, 0.0], [1.58, 4.86, 0.0], [3.11, 3.06, 1.25], [3.92, 0.54, 1.25], [3.11, 3.06, 24.13], [3.92, 0.54, 24.13], [0.76, 7.38, 0.0], [1.58, 9.9, 0.0], [3.11, 8.11, 1.25], [3.92, 5.59, 1.25], [3.11, 8.11, 24.13], [3.92, 5.59, 24.13], [5.45, 7.38, 0.0], [6.26, 9.9, 0.0], [7.79, 8.11, 1.25], [8.6, 5.59, 1.25], [7.79, 8.11, 24.13], [8.6, 5.59, 24.13], [5.45, 12.43, 0.0], [6.26, 14.95, 0.0], [7.79, 13.16, 1.25], [8.6, 10.64, 1.25], [7.79, 13.16, 24.13], [8.6, 10.64, 24.13], [1.58, 1.25, 2.33], [0.76, 3.77, 2.33], [3.9, 1.97, 3.51], [3.11, 4.5, 3.51], [1.55, 2.69, 4.63], [0.77, 0.17, 4.63], [3.89, 3.43, 5.79], [3.11, 0.91, 5.79], [0.76, 1.62, 6.91], [1.54, 4.14, 6.92], [3.1, 2.36, 8.08], [3.88, 4.88, 8.07], [0.76, 3.1, 9.22], [1.56, 0.54, 9.17], [3.9, 1.26, 10.36], [3.09, 3.82, 10.36], [0.71, 4.53, 11.5], [3.87, 2.71, 12.75], [3.09, 0.18, 12.73], [1.28, 3.39, 13.7], [3.23, 3.83, 15.11], [3.92, 1.26, 15.04], [0.8, 3.09, 16.2], [1.59, 0.55, 16.2], [3.14, 2.34, 17.31], [3.94, 4.88, 17.35], [0.8, 1.63, 18.46], [1.58, 4.14, 18.47], [3.92, 3.43, 19.6], [3.14, 0.91, 19.6], [1.57, 2.69, 20.75], [0.8, 0.17, 20.75], [3.92, 1.97, 21.88], [3.13, 4.5, 21.88], [0.77, 3.78, 23.05], [1.58, 1.25, 23.06], [1.58, 6.3, 2.32], [0.76, 8.82, 2.33], [3.9, 7.02, 3.51], [3.11, 9.54, 3.51], [1.55, 7.74, 4.62], [0.77, 5.22, 4.63], [3.89, 8.48, 5.78], [3.11, 5.95, 5.8], [0.76, 6.67, 6.92], [1.54, 9.19, 6.94], [3.1, 7.4, 8.08], [3.88, 9.93, 8.07], [0.75, 8.11, 9.19], [1.54, 5.58, 9.22], [3.89, 6.32, 10.37], [3.08, 8.83, 10.37], [1.55, 7.03, 11.44], [0.77, 9.53, 11.47], [3.92, 7.75, 12.69], [3.08, 5.2, 12.71], [1.57, 7.01, 13.96], [0.84, 9.55, 13.92], [3.1, 8.82, 15.01], [3.93, 6.33, 15.03], [0.79, 8.11, 16.18], [1.57, 5.57, 16.12], [3.14, 7.39, 17.31], [3.93, 9.91, 17.32], [0.81, 6.66, 18.45], [1.58, 9.2, 18.44], [3.92, 8.47, 19.6], [3.14, 5.96, 19.6], [1.57, 7.74, 20.76], [0.79, 5.21, 20.75], [3.92, 7.02, 21.88], [3.13, 9.54, 21.87], [0.77, 8.82, 23.05], [1.58, 6.3, 23.06], [6.26, 6.3, 2.33], [5.44, 8.82, 2.33], [8.58, 7.02, 3.51], [7.8, 9.54, 3.51], [6.23, 7.74, 4.63], [5.45, 5.22, 4.63], [8.57, 8.48, 5.79], [7.79, 5.95, 5.79], [5.45, 6.66, 6.91], [6.23, 9.19, 6.91], [7.79, 7.4, 8.06], [8.57, 9.93, 8.07], [5.43, 8.12, 9.18], [6.24, 5.59, 9.2], [8.55, 6.3, 10.36], [7.75, 8.85, 10.36], [6.22, 7.02, 11.43], [5.43, 9.55, 11.45], [8.5, 7.73, 12.64], [7.77, 5.23, 12.68], [6.29, 7.04, 13.93], [5.45, 9.55, 13.93], [7.84, 8.86, 15.01], [8.64, 6.32, 14.99], [5.51, 8.12, 16.17], [6.3, 5.61, 16.18], [7.84, 7.41, 17.31], [8.61, 9.92, 17.3], [5.49, 6.67, 18.46], [6.27, 9.19, 18.47], [8.6, 8.48, 19.59], [7.82, 5.96, 19.6], [6.26, 7.74, 20.76], [5.48, 5.22, 20.76], [8.6, 7.02, 21.87], [7.81, 9.54, 21.87], [5.45, 8.82, 23.06], [6.27, 6.3, 23.06], [6.26, 11.34, 2.32], [5.44, 13.87, 2.33], [8.58, 12.07, 3.51], [7.79, 14.59, 3.51], [6.24, 12.79, 4.63], [5.46, 10.26, 4.63], [8.57, 13.53, 5.78], [7.79, 11.0, 5.79], [5.44, 11.71, 6.91], [6.23, 14.23, 6.91], [7.78, 12.44, 8.07], [8.57, 14.97, 8.07], [5.43, 13.17, 9.2], [6.21, 10.65, 9.2], [8.57, 11.38, 10.37], [7.77, 13.88, 10.37], [6.22, 12.07, 11.45], [5.42, 14.59, 11.46], [8.6, 12.8, 12.71], [7.75, 10.29, 12.68], [6.26, 12.09, 13.94], [5.48, 14.61, 13.94], [7.82, 13.88, 15.02], [8.63, 11.38, 15.0], [5.49, 13.17, 16.2], [6.24, 10.65, 16.17], [7.83, 12.44, 17.3], [8.61, 14.98, 17.31], [5.48, 11.71, 18.47], [6.27, 14.24, 18.48], [8.61, 13.51, 19.58], [7.82, 11.0, 19.59], [6.26, 12.79, 20.75], [5.47, 10.26, 20.75], [8.6, 12.07, 21.87], [7.81, 14.59, 21.87], [5.45, 13.87, 23.05], [6.27, 11.34, 23.06], [1.53, 1.95, 11.54]]}, "run_times": ["search for forms and paths on the learned potential PET-MAD, 13 runs (95 to 176 atoms): 2 to 2,192 s each on 8 vCPUs (AMD EPYC, Intel Xeon).", "search for forms and paths on the learned potential PET-MAD, 2 runs (175 to 177 atoms): 1,054 to 8,957 s each on 16 vCPUs (AMD EPYC, Intel Xeon).", "force constants on the learned potential PET-MAD, from which DFT's optimiser starts, 12 runs (175 to 176 atoms): 55 to 231 s each on 8 vCPUs (AMD EPYC, Intel Xeon).", "r²SCAN relaxations of forms, paths and saddles in our DFT code, 13 runs (175 to 176 atoms): 14 to 166 s each on one H100.", "r²SCAN single point, with a search for lower electronic states, in our DFT code, 16 runs (175 to 176 atoms): 61 to 83 s each on one H100.", "PBEsol stresses of the perfect crystal, for its lattice, in our DFT code (2 atoms): 13 s on 16 vCPUs (AMD EPYC).", "PBEsol single point, with a search for lower electronic states, in our DFT code, 6 runs (175 to 176 atoms): 26 to 35 s each on one H100.", "RPBE stresses of the perfect crystal, for its lattice, in our DFT code (2 atoms): 13 s on 16 vCPUs (AMD EPYC).", "RPBE single point, with a search for lower electronic states, in our DFT code, 6 runs (175 to 176 atoms): 27 to 35 s each on one H100.", "RPBE single point, with a search for lower electronic states, in our DFT code (175 atoms): 1,477 s on 16 vCPUs (AMD EPYC 9755).", "r²SCAN single point, with a search for lower electronic states, in our DFT code (176 atoms): 61 s on one H200.", "PBEsol single point, with a search for lower electronic states, in our DFT code (176 atoms): 31 s on one H200.", "r²SCAN relaxations of forms, paths and saddles in our DFT code, 6 runs (95 to 96 atoms): 231 to 788 s each on 8 vCPUs (AMD EPYC 9755).", "r²SCAN single point, with a search for lower electronic states, in our DFT code, 6 runs (95 to 96 atoms): 676 to 1,631 s each on 8 vCPUs (AMD EPYC, AMD EPYC 9755).", "PBEsol single point, with a search for lower electronic states, in our DFT code, 4 runs (95 to 96 atoms): 238 to 547 s each on 8 vCPUs (AMD EPYC, AMD EPYC 9755).", "RPBE single point, with a search for lower electronic states, in our DFT code, 4 runs (95 to 96 atoms): 251 to 506 s each on 8 vCPUs (AMD EPYC, AMD EPYC 9755)."]}